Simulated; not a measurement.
{"formula": "ScIrZn", "space_group": "P-62m", "property": "optical response and colour of a metal", "method": {"name": "r²SCAN", "program": "dft", "known_error": "In our tests on 21 metals, its reflectance near 633 nm missed the measured one by 4 percentage points in the median, but by 19 to 28 in copper, TiN and AuAl₂, and in an earlier test by 38 in VN."}, "notes": ["The spectrum is that of independent particles, without local fields or spin–orbit coupling. The free electrons' damping isn't calculated, but taken as 0.1 eV. The transitions between bands are smeared by 0.1 eV, and their lifetimes, which would smooth peaks and dips, are left out.", "A reflectance is a flat surface's at normal incidence, and the colour is that of its mirror reflection in daylight. They and ε are means over polarisations. The film is free-standing and has that mean ε, and the sunlight is AM1.5G. The sphere is far smaller than the wavelength, and a value for a range is a mean over photon energy. The dip is the lowest clear local minimum from 390 to 750 nm, and its place is only rough.", "The lowest plasmon is taken as the first energy at which ε₁ rises through zero with an ε₂ under 2, or under 5 if that zero is sharp. The strongest peak of energy loss can lie far higher. Over 8 eV ε₁ often grazes zero, so the plasmon can be many eV wide, and another zero could have counted. Its energy hasn't been tested against measurement."], "structure": {"cell": {"a": 7.335, "c": 3.157}, "sites": [["Sc", "3f", 0.3835, 0, 0], ["Ir", "1a", 0, 0, 0], ["Ir", "2d", "1/3", "2/3", 0.5], ["Zn", "3g", 0.7177, 0, 0.5]], "relaxed_in": "r²SCAN", "starting_structure": "a calculated one from the Alexandria database"}, "values": {"unscreened_plasma_energy_of_free_electrons_eV": 3.15, "least_unscreened_plasma_energy_over_polarisations_eV": 2.98, "polarisation_of_plasmon_and_onset": "along c", "lowest_plasmon_eV": 12.59, "interband_onset_eV": null, "reflectance_percent": {"450 nm": 53, "550 nm": 43, "633 nm": 53, "650 nm": 59}, "permittivity_at_633_nm": {"ε1": -3.5, "ε2": 12}, "dip_in_reflectance": {"wavelength_nm": 580, "reflectance_percent": 40}, "interband_ε2": {"0.5 eV": 50, "0.75 eV": 55, "1 eV": 32, "1.25 eV": 31, "1.5 eV": 35, "2 eV": 11, "3 eV": 18, "5 eV": 12}, "plasmonic_quality_−ε1/ε2_at_633_nm": 0.3, "colour_CIELAB": {"L*": 73, "a*": 5, "b*": -8, "C*": 10}, "sunlight_absorbed_by_an_opaque_piece_percent": 42, "daylight_through_a_10_nm_film_percent": 31, "width_of_hyperbolic_range_eV": 0.0, "absorption_of_a_small_sphere_in_water_um2_per_um3": {"400 to 700 nm": 14, "700 to 1350 nm": 4.3}, "mean_interband_ε2_from_800_to_2500_nm": 40}, "ground_state": {"method": "r²SCAN", "program": "dft", "energy_above_hull_meV_per_atom": 96, "magnetic_order": "none"}, "notes_on_the_results": {"notes": ["The free electrons' plasma energy is 3.15 eV (3.0 across c and 3.5 along c). The plasmon is given for light polarised along c, where the crystal conducts best. That polarisation's ε₁ first rises through zero at 0.60 eV, but with an ε₂ of 56 that is too damped to count as a plasmon. The lowest zero that is sharp, or has little loss, is the plasmon at 12.59 eV.", "Up to 8 eV, the mean ε₂ of the transitions between bands has a local peak of 21 at 2.7 eV. For light polarised along c, the ε₂ of the transitions between bands is already over 1 at 0.3 eV, the lowest energy that is looked at, so no onset is given. A clear window, in which it stays under 1 just above the plasmon, is looked for only where the plasmon lies under 5 eV.", "Between 0.5 and 5 eV, a small sphere of it in water absorbs with its most prominent peak at 2.00 eV, where its cross-section for each volume is 20 μm² per μm³ and ε is −2.1 + 9.1i for the polarisation that absorbs most. By 5 eV that cross-section has risen further, to 44. The sphere's plasmon needs ε₁ near −3.5 and a small ε₂.", "From 4.23 eV to 4.77 eV, ε₁ is negative for one polarisation and positive for another, and that is the widest of several such stretches. But to count as hyperbolic it has to be larger in size than ε₂ in both, and no such range is 0.05 eV wide. Within that stretch it comes nearest at 4.64 eV, where ε is 1.7 + 11i across c and −2.8 + 8.8i along c."]}, "run_times": {"this_property": ["r²SCAN single point with independent-particle optics (9 atoms, 504 k-points, 136 bands, k·p interpolation between the k-points): 99 s on 4 vCPUs (Intel Xeon)."]}}